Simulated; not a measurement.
{"formula": "RbHo(SeO4)2", "space_group": "P-3", "property": "Bader charges", "method": {"name": "r²SCAN, with Bader's analysis of the density", "program": "our DFT code", "known_error": "In our tests on ten compounds of lanthanides with 4f in the core, our DFT code's charge on the lanthanide was 0.03 to 0.08 e higher than VASP's, and no other element's differed by more."}, "notes": ["Sites are numbered by element in the order of the structure's list, and are given only where an element's atoms differ by 0.05 e or more.", "A Bader charge is not an oxidation state: in a salt it's usually smaller, and in an alloy it also counts how the atoms share the space.", "Our own script averages the atoms' charges, and gives any maximum of the density on a bond between two like atoms of a non-metal or metalloid to those atoms.", "The remaining notes are on the crystal's structure and ground state.", "Ho is calculated as trivalent, with its 4f electrons held in the core, so their moment and levels are left out. Its PAW file is pslibrary's, regenerated with an added f projector that was set by agreement with VASP.", "The gap in r²SCAN is usually too narrow, but the 4f levels that are left out, above all Pr's and Tb's, can really lie inside a wide gap, and make the real one narrower still."], "structure": {"cell": {"a": 5.388, "c": 8.444}, "sites": [["Rb", "1a", 0, 0, 0], ["Ho", "1b", 0, 0, 0.5], ["Se", "2d", "1/3", "2/3", 0.2686], ["O", "2d", "1/3", "2/3", 0.0776], ["O", "6g", 0.0775, 0.3566, 0.3374]], "relaxed_in": "r²SCAN", "starting_structure": "a calculated one from the Alexandria database"}, "values": {"mean_charges_e": {"Rb": 0.91, "Ho": 2.33, "Se": 3.03, "O": -1.16}, "charges_of_unlike_sites_e": {"O1": -1.09, "O2": -1.19}, "mean_basin_volumes_Å3": {"Rb": 27.7, "Ho": 13.2, "Se": 8.5, "O": 18.3}}, "ground_state": {"method": "r²SCAN", "program": "our DFT code", "energy_above_hull_meV_per_atom": 0, "magnetic_order_without_4f_moments": "none"}, "notes_on_the_results": {"notes": ["The basins leave out 4% of the cell, where the density is under 0.001 electrons per bohr³."]}, "run_times": {"this_property": ["Our DFT code, r²SCAN single point with Bader charges (12 atoms, 192 k-points): 25 s on 4 vCPUs (Intel Xeon)."]}}